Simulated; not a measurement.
{"formula": "Ba5ZrN4F2", "space_group": "Amm2", "property": "phonon spectrum", "method": {"name": "harmonic phonons by finite displacements in r²SCAN", "program": "Our DFT code for the forces and phonopy 4.13 for the interpolation, with our own scripts for the force constants and sums", "known_error": "In our tests of r²SCAN, 11 of 136 crystals with a measured structure had an imaginary mode, and in 7 crystals whose lowest mode was at 20i to 73i cm⁻¹, VASP's lay within 9 cm⁻¹ of it."}, "notes": ["The force constants are from frozen waves at 6 distinct wavevectors, on a superlattice that is at least 12 Å across.", "The LO–TO splitting is from Born charges and ε∞ found by perturbation theory in our DFT code with r²SCAN.", "The optical frequencies at Γ are without the shift of the longitudinal modes.", "The zone's boundary is listed only where a wave doubles the cell.", "The dispersion's lines are in the reciprocal axes of the conventional cell, and run from Γ up to the wave that doubles the primitive cell. A point with * is interpolated, which is least sure for the lowest branches, and can make a real mode imaginary. At ζ = 0 the longitudinal modes have their shift for that direction.", "A negative frequency is an imaginary one.", "Wavevectors q are in the reciprocal axes of the conventional cell. After ≡ comes the shortest equivalent one.", "The remaining notes are on the crystal's structure and ground state.", "The gap in r²SCAN is typically 20 to 30% too narrow, by our tests."], "caution": "Some of these results are doubtful; see the notes after them.", "values": {"has_imaginary_modes": true, "most_imaginary_frequency_cm-1": -34, "most_imaginary_at": "q = (1/2, 0, 1) ≡ (1/2, 1, 0)", "highest_frequency_cm-1": 653, "optical_frequencies_at_gamma_cm-1": [56, 61, 75, 78, 87, 98, 102, 106, 116, 117, 136, 137, 149, 157, 167, 168, 173, 174, 196, 198, 198, 210, 286, 292, 302, 336, 340, 362, 409, 480, 484, 485, 637], "highest_longitudinal_frequency_at_gamma_cm-1": 638, "frequencies_at_zone_boundary_cm-1": {"q = (1/2, 0, 1) ≡ (1/2, 1, 0)": [-34, 42, 50, 52, 62, 63, 67, 79, 91, 92, 105, 111, 111, 127, 133, 143, 158, 171, 171, 182, 183, 198, 203, 212, 219, 240, 276, 325, 340, 388, 413, 417, 475, 508, 533, 652], "q = (0, 0, 1) ≡ (0, 1, 0)": [-7, 26, 44, 47, 53, 64, 68, 71, 75, 83, 101, 118, 123, 124, 129, 140, 159, 164, 172, 190, 192, 196, 197, 213, 214, 242, 250, 329, 332, 397, 407, 436, 462, 497, 542, 653], "q = (1/2, 1/2, 1/2)": [28, 47, 62, 65, 68, 72, 77, 84, 97, 97, 104, 106, 116, 122, 131, 151, 160, 166, 170, 172, 185, 197, 204, 206, 251, 272, 298, 315, 315, 364, 379, 415, 495, 510, 529, 644], "q = (0, 1/2, 1/2)": [31, 47, 51, 60, 62, 62, 68, 83, 89, 95, 104, 114, 117, 124, 127, 160, 163, 167, 174, 178, 188, 198, 202, 210, 246, 252, 276, 307, 325, 370, 381, 439, 468, 500, 544, 644], "q = (1/2, 0, 0)": [35, 39, 42, 45, 68, 75, 91, 97, 98, 105, 110, 114, 121, 129, 134, 146, 162, 162, 167, 172, 192, 197, 198, 221, 232, 293, 300, 325, 339, 353, 362, 390, 480, 483, 557, 637]}, "dispersion_cm-1": {"(ζ, 0, 0)": {"ζ = 0": [0, 0, 0, 56, 61, 75, 79, 87, 98, 102, 106, 116, 117, 136, 137, 149, 157, 167, 168, 173, 191, 196, 198, 210, 219, 292, 302, 333, 336, 340, 364, 409, 480, 485, 555, 637], "ζ = 1/4*": [20, 21, 42, 54, 61, 69, 87, 93, 99, 106, 106, 115, 118, 133, 136, 147, 159, 164, 168, 172, 192, 196, 199, 214, 226, 293, 302, 331, 339, 344, 362, 402, 480, 484, 556, 637], "ζ = 1/2": [35, 39, 42, 45, 68, 75, 91, 97, 98, 105, 110, 114, 121, 129, 134, 146, 162, 162, 167, 172, 192, 197, 198, 221, 232, 293, 300, 325, 339, 353, 362, 390, 480, 483, 557, 637]}, "(0, ζ, 0)": {"ζ = 0": [0, 0, 0, 56, 61, 75, 78, 88, 98, 102, 107, 116, 117, 136, 137, 149, 158, 167, 173, 174, 196, 196, 198, 210, 214, 286, 292, 319, 340, 361, 362, 409, 484, 485, 562, 637], "ζ = 1/2*": [27, 27, 47, 48, 56, 68, 70, 72, 81, 94, 103, 113, 123, 130, 135, 145, 158, 165, 176, 178, 196, 199, 201, 209, 210, 267, 278, 315, 329, 385, 387, 420, 474, 493, 546, 650], "ζ = 1": [-7, 26, 44, 47, 53, 64, 68, 71, 75, 83, 101, 118, 123, 124, 129, 140, 159, 164, 172, 190, 192, 196, 197, 213, 214, 242, 250, 329, 332, 397, 407, 436, 462, 497, 542, 653]}, "(0, 0, ζ)": {"ζ = 0": [0, 0, 0, 56, 61, 75, 78, 87, 99, 102, 106, 116, 117, 136, 141, 153, 157, 168, 172, 174, 196, 198, 198, 208, 210, 286, 292, 302, 336, 346, 362, 444, 480, 484, 557, 638], "ζ = 1/2*": [16, 38, 45, 61, 63, 64, 71, 87, 94, 98, 101, 101, 114, 122, 137, 160, 163, 171, 175, 180, 194, 198, 203, 205, 235, 250, 258, 323, 353, 358, 364, 442, 468, 509, 540, 641], "ζ = 1": [-7, 26, 44, 47, 53, 64, 68, 71, 75, 83, 101, 118, 123, 124, 129, 140, 159, 164, 172, 190, 192, 196, 197, 213, 214, 242, 250, 329, 332, 397, 407, 436, 462, 497, 542, 653]}}, "density_of_states": {"bin_width_cm-1": 40, "percent_of_modes": [4, 15, 16, 9, 16, 7, 5, 3, 5, 5, 3, 1, 4, 3, 0, 0, 2], "percent_imaginary": 0.5}, "mean_frequency_cm-1": null, "zero_point_energy_meV_per_atom": null, "vibrational_entropy_J_per_K_mol_atoms": null, "isochoric_heat_capacity_J_per_K_mol_atoms": null}, "structure": {"cell": {"a": 7.802, "b": 10.595, "c": 6.431}, "sites": [["Ba", "2a", 0, 0, 0], ["Ba", "8f", 0.2785, 0.1802, 0.4903], ["Zr", "2b", 0.5, 0, 0.0132], ["N", "4c", 0.2805, 0, 0.2041], ["N", "4e", 0.5, 0.1608, 0.8215], ["F", "4d", 0, 0.2116, 0.7641]], "relaxed_in": "r²SCAN", "starting_structure": "a calculated one from the Alexandria database"}, "ground_state": {"method": "r²SCAN", "program": "our DFT code", "energy_above_hull_meV_per_atom": 35, "magnetic_order": "none"}, "notes_on_the_results": {"notes": ["There are imaginary modes at 2 of the 6 wavevectors that were calculated. The lowest calculated mode is 34i cm⁻¹ at q = (1/2, 0, 1) ≡ (1/2, 1, 0). It has 78% of its kinetic energy on Ba and 18% on F, and moves the atoms mostly along b. F moves furthest. So the crystal would distort at 0 K, unless zero-point motion prevents it. Heat can make such a structure stable, which harmonic phonons can't show.", "The sums over the modes don't count as values, since they need every mode to be real. With every imaginary mode, which is 0.5% of all, taken as a real one of the same size, the sums over the zone give a mean frequency of 212 cm⁻¹, a zero-point energy of 39.4 meV per atom, and at 298 K an entropy of 33.1 and a heat capacity of 22.2 J/(K·mol of atoms). The lowest gap in the spectrum runs from 443 to 462 cm⁻¹."]}, "run_times": {"this_property": ["Our DFT code, r²SCAN single point (12 atoms, 128 k-points): 25 s on 4 vCPUs (AMD EPYC).", "Our DFT code, r²SCAN single point, 92 runs: from 10 s (12 atoms, 128 k-points) to 35 s (24 atoms, 64 k-points) on 16 vCPUs, summing to 32 min.", "Our DFT code, r²SCAN DFPT permittivity and Born charges with their ground state (12 atoms, 96 k-points, further k-points of its own for the field's response): 29 s on 16 vCPUs (AMD EPYC).", "phonopy, phonon spectrum and thermal properties from given force constants (12 atoms): 5 s on 4 vCPUs (Intel Xeon).", "phonopy, phonon density of states from given force constants (12 atoms): 2 s on 4 vCPUs (Intel Xeon).", "phonopy, phonon dispersion from given force constants (12 atoms): 1 s on 4 vCPUs (Intel Xeon).", "Together these used 8.6 vCPU-hours."]}}